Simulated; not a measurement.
{"formula": "FeO(SO4)", "space_group": "C2/c", "property": "magnetic ground state among collinear orders", "method": {"name": "r²SCAN+U (U = 2.5 eV on Fe)", "program": "dft", "known_error": "On oxides and halides with a U in our tests, it told rightly whether a magnet has a net moment or is an antiferromagnet in 158 of 184, missed measured ordered moments by 0.3 μB on average, and gave an order to 10 of 11 that really have none. Its competing phases and elements may have used any of our builds. Put on one zero, their energies agreed within 0.13 meV per atom in nine of ten, but about one magnetic run in fifty ended in another state."}, "notes": ["The moments are spins alone, and a site's is that within a sphere whose radius is about 0.4 of its atom's shortest bond.", "A label such as O1 counts that element's sites, in the structure's order.", "In our tests on oxides, the gap in r²SCAN with a U missed measured ones by 0.5 eV on average, and was about as often too wide as too narrow."], "caution": "Some of these results are doubtful; see the notes after them.", "values": {"magnetic_order": "antiferromagnetic", "kind_of_order_is_decided_in_this_method": true, "net_moment_μB_per_formula_unit": 0.0, "site_moments_μB": {"Fe": [3.3, -3.3], "O1": [0.16, -0.16, 0.0], "O3": [0.04, -0.04]}, "list_of_orders": [{"order": "spins opposed in none of the Fe–Fe pairs at 3.37 Å and all at 5.21 Å", "energy_meV_per_magnetic_atom": -8.8}, {"order": "the ground state's order (spins opposed in half of the Fe–Fe pairs at 3.37 Å and all at 5.21 Å)", "energy_meV_per_magnetic_atom": -6.9}, {"order": "spins opposed in none of the Fe–Fe pairs at 3.37 Å and half at 5.21 Å", "energy_meV_per_magnetic_atom": -6.3}, {"order": "spins opposed in half of the Fe–Fe pairs at 3.37 Å and half at 5.21 Å", "energy_meV_per_magnetic_atom": -2.9}, {"order": "parallel spins", "energy_meV_per_magnetic_atom": 0}, {"order": "spins opposed in all of the Fe–Fe pairs at 3.37 Å and all at 5.21 Å", "energy_meV_per_magnetic_atom": 18.9}]}, "structure": {"cell": {"a": 6.723, "b": 7.961, "c": 6.71, "beta": 114.6}, "sites": [["Fe", "4a", 0, 0, 0], ["S", "4e", 0, 0.3306, 0.25], ["O", "4e", 0, 0.9217, 0.25], ["O", "8f", 0.0944, 0.2227, 0.1291], ["O", "8f", 0.1746, 0.4355, 0.4054]], "relaxed_in": "r²SCAN+U (U = 2.5 eV on Fe)", "starting_structure": "a calculated one from the Alexandria database"}, "ground_state": {"method": "r²SCAN+U", "program": "dft", "energy_above_hull_meV_per_atom": 159}, "notes_on_the_results": {"notes": ["By their coarse meshes of k-points, the list's energies can be several meV off.", "Spins are opposed in half of the Fe–Fe pairs at 3.36 Å.", "This is the lowest state found from ten collinear starts. The list's distances and energies, per Fe, are from rougher runs with fewer k-points, on the structure relaxed from parallel spins. With the two compared states relaxed and with the full k-points, this state lies 15.5 meV per Fe below parallel spins. The order that is lowest in the list ends 6.7 meV per Fe above this one. The list leaves out further states, from +0.9 up.", "In its magnetic order, a distortion shifts atoms by up to 0.02 Å, which is averaged out in the structure that is given. Before that averaging, Fe has 6 O at 1.77 to 2.09 Å.", "The electrons with a U may settle in several states, and this is the lowest that a search found in this cell."]}}